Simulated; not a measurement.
{"formula": "LiZnN", "space_group": "F-43m", "property": "lattice thermal conductivity", "of": {"temperature_K": 300}, "method": {"name": "the phonons' Boltzmann equation with three-phonon, four-phonon and isotope scattering, and wave-like tunnelling between branches, on forces from r²SCAN", "program": "The DFT code, phono3py 4.13 and FourPhonon 1.3, with our own scripts for the force constants", "known_error": "In our test of r²SCAN near 300 K on 44 crystals that are bonded in three dimensions, it lay typically 13% above single crystals' measured values and 50% above polycrystals', and one in ten was off by a factor of 2."}, "notes": ["The conductivity is a mean over directions, for the perfect lattice as it is at 0 K, whether or not that survives to this temperature.", "The force constants were fitted to the forces in 78 randomly displaced supercells, with Born charges found by perturbation theory with r²SCAN.", "The strongest bonds set the cubic forces' share, which says little of a loosely held atom.", "The carriers' medians are weighted by the heat that each mode carries, and that of the free path needn't be the product of the other two. These medians follow whichever modes still carry the heat, so more scattering can raise them.", "Branches are counted from the lowest at each wavevector.", "The phonons' mesh has 4,913 wavevectors, and a listed mode's share of the heat is that of all its equivalent wavevectors together. The modes nearest Γ also stand for the longer waves that the mesh misses, so their shares, and those of the lowest frequencies, depend on the mesh. The four-phonon rates are sampled at random, so the lifetime and share of a mode that is scattered mostly that way can be far off.", "Tunnelling between branches is in the conductivity, and is left out of the shares of the heat and of the medians.", "The grains' walls are taken to scatter every phonon.", "The crystal is taken as perfectly ordered, and any mixing of its elements on one kind of site, as in a solid solution, would usually lower the conductivity, and greatly if their masses differ widely.", "Wavevectors q are in the reciprocal axes of the conventional cell."], "caution": "The crystal's structure or ground state is in some doubt; see the notes after the results.", "structure": {"cell": {"a": 4.863}, "sites": [["Li", "4a", 0, 0, 0], ["Zn", "4b", 0.5, 0.5, 0.5], ["N", "4c", 0.25, 0.25, 0.25]], "relaxed_in": "r²SCAN", "starting_structure": "a measured one from the Crystallography Open Database"}, "values": {"conductivity_W_per_m_K": 16, "isotopically_pure_conductivity_W_per_m_K": 19, "conductivity_in_100_nm_grains_W_per_m_K": 11, "frequency_below_which_heat_is_carried_in_100_nm_grains_cm-1": {"50%": 134, "90%": 214}, "percent_of_heat_by_the_lowest_three_branches_in_100_nm_grains": 90, "lattice_thermal_diffusivity_mm2_per_s": 4.8, "isochoric_heat_capacity_MJ_per_m3_K": 3.29, "heat_carriers": {"median_free_path_nm": 29, "median_speed_km_per_s": 3.5, "median_lifetime_ps": 8.8, "percent_of_heat_capacity_that_carries_half_the_heat": 2.4}, "frequency_below_which_heat_is_carried_cm-1": {"50%": 125, "90%": 187}, "percent_of_heat_by_frequency_cm-1": {"0 to 50": 11, "50 to 100": 22, "100 to 150": 39, "150 to 200": 20, "200 to 250": 1, "250 to 300": 0, "300 to 350": 0, "350 to 400": 1, "400 to 450": 4, "over 450": 3}, "percent_of_heat_by_branch": {"1": 21, "2": 31, "3": 41, "4": 2, "5": 3, "6": 1, "7 to 9": 1}, "modes_that_carry_the_most_heat": [{"branch": 3, "at": "q = (3/17, 1/17, 1/17)", "equivalent_wavevectors": 24, "frequency_cm-1": 95, "speed_km_per_s": 6.6, "lifetime_ps": 15, "percent_of_heat": 3.9}, {"branch": 3, "at": "q = (1/17, 1/17, 1/17)", "equivalent_wavevectors": 8, "frequency_cm-1": 47, "speed_km_per_s": 6.7, "lifetime_ps": 30, "percent_of_heat": 3.7}, {"branch": 3, "at": "q = (2/17, 0, 0)", "equivalent_wavevectors": 6, "frequency_cm-1": 62, "speed_km_per_s": 7.4, "lifetime_ps": 23, "percent_of_heat": 2.4}, {"branch": 1, "at": "q = (1/17, 1/17, 1/17)", "equivalent_wavevectors": 8, "frequency_cm-1": 33, "speed_km_per_s": 4.6, "lifetime_ps": 42, "percent_of_heat": 2.4}, {"branch": 2, "at": "q = (1/17, 1/17, 1/17)", "equivalent_wavevectors": 8, "frequency_cm-1": 33, "speed_km_per_s": 4.6, "lifetime_ps": 42, "percent_of_heat": 2.4}, {"branch": 3, "at": "q = (5/17, 3/17, 1/17)", "equivalent_wavevectors": 48, "frequency_cm-1": 151, "speed_km_per_s": 4.6, "lifetime_ps": 10, "percent_of_heat": 2.1}, {"branch": 3, "at": "q = (4/17, 2/17, 0)", "equivalent_wavevectors": 24, "frequency_cm-1": 123, "speed_km_per_s": 5.8, "lifetime_ps": 12, "percent_of_heat": 2.0}, {"branch": 3, "at": "q = (2/17, 2/17, 0)", "equivalent_wavevectors": 12, "frequency_cm-1": 78, "speed_km_per_s": 6.5, "lifetime_ps": 14, "percent_of_heat": 1.9}], "heat_capacity_weighted_anharmonic_linewidth_percent_of_frequency": 2.1, "cubic_forces_at_classical_thermal_displacements_percent_of_harmonic": 20, "four_phonon_percent_of_heat_carrying_phonons_scattering": 16, "tunnelling_percent_of_conductivity": 2}, "ground_state": {"method": "r²SCAN", "program": "dft", "energy_above_hull_meV_per_atom": 0, "magnetic_order": "none"}, "notes_on_the_results": {"notes": ["The conductivity would be 21% higher without four-phonon scattering, and 3% lower in the relaxation-time approximation.", "Our own correction for the longest sound waves, which phono3py's mesh samples poorly, gives 7% of the conductivity.", "By the fitted force constants, the lowest optical mode at Γ is 344 cm⁻¹, with 69% of its kinetic energy on N and 23% on Zn; and the lowest mode of the waves that double the cell, at X, is 117 cm⁻¹, moving the atoms mostly across the wavevector, with 92% of its kinetic energy on Zn. A mode can be low because its atoms are heavy, so these shares needn't show which atom is held most loosely.", "A separate calculation of its harmonic spectrum, by frozen waves, found no imaginary mode at its own wavevectors.", "The remaining notes are on the crystal's structure and ground state.", "Learned potentials relaxed some other structures of this formula and put them higher, and DFT didn't calculate them, so one may still be lower.", "At its size, the gap in r²SCAN is typically 20 to 40% too narrow, by our tests, and can be under half the real one."]}, "run_times": {"this_property": ["Drawing of randomly displaced supercells: 1 s on 4 vCPUs (AMD EPYC).", "r²SCAN single point, 78 runs: from 6 s (21 atoms, 25 k-points) to 17 s (30 atoms, 30 k-points) on 4 vCPUs (AMD EPYC), summing to 13 min.", "r²SCAN single point, 4 runs (30 atoms): from 7 s (48 k-points) to 10 s (60 k-points) on 16 vCPUs (AMD EPYC), summing to 34 s.", "r²SCAN DFPT permittivity and Born charges with their ground state (3 atoms, 9×9×9 k-mesh, 14×14×14 k-mesh for the density and further k-points of its own for the field's response): 11 s on 4 vCPUs (AMD EPYC).", "phono3py and FourPhonon, phonon Boltzmann transport with three-phonon scattering and randomly sampled four-phonon processes, after a fit of force constants to given forces (3 atoms, 4,913 three-phonon q-points): 79 s on 16 vCPUs (AMD EPYC).", "Together these used 84 vCPU-minutes."]}}